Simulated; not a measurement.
{"formula": "Fr2AuCl5", "space_group": "I4mm", "property": "band gap", "method": {"name": "HSE06, without phonons or spin–orbit coupling, but for the values that name the coupling", "program": "dft", "known_error": "In our one test on a compound with trivalent Cu, Ag or Au, the mixed-valent AgO, HSE06's gap was a few tenths of an eV narrower than the measured one, though it often overstates other metals' gaps between d levels."}, "notes": ["HSE06's band edges were sought on its k-mesh, at points where the ground state's bands lie at or near their edges, and where its own levels pointed to a narrower gap. So a place that symmetry doesn't fix is usually taken from those bands, and is only rough.", "The change that spin–orbit coupling makes to the gap is from HSE06 made self-consistent with it.", "Coordinates of k are in the reciprocal axes of the conventional cell.", "The remaining notes are on the crystal's structure and ground state.", "Nearly all the compounds of Fr from which the hull is built are copies of like elements' compounds, so a missing competing phase is likelier than usual."], "values": {"band_gap_eV": 1.74, "gap_type": "indirect", "valence_top_at": "Γ", "conduction_bottom_at": "zone-boundary point k = (0.5, 0.5, 0.5)", "least_direct_gap_eV": 2.07, "least_direct_gap_at": "near k = (0.26, 0.26, 0)", "band_gap_with_spin_orbit_eV": 1.78, "least_direct_gap_with_spin_orbit_eV": 2.1}, "structure": {"cell": {"a": 7.148, "c": 10.593}, "sites": [["Fr", "4b", 0, 0.5, 0], ["Au", "2a", 0, 0, 0.2412], ["Cl", "2a", 0, 0, 0.9621], ["Cl", "8c", 0.2292, 0.2292, 0.2537]], "relaxed_in": "r²SCAN+rVV10", "starting_structure": "a guess, made by putting other elements into another crystal's structure, with its cell estimated from like compounds, by learned potentials and a fit to DFT's volumes"}, "ground_state": {"method": "r²SCAN+rVV10", "program": "dft", "energy_above_hull_meV_per_atom": 23, "band_gap_eV": 1.01, "band_gap_with_spin_orbit_eV": 1.03, "magnetic_order": "none"}, "notes_on_the_results": {"notes": ["In hindsight, the test on AgO probably shows no error of HSE06's."]}, "run_times": {"this_property": ["HSE06 single point with band energies, 2 runs (8 atoms): 17 s (16 k-points, bands at 2 k-points) and 38 s (75 k-points, bands at 5 k-points) on 16 vCPUs (Intel Xeon).", "HSE06+SOC single point with band energies (8 atoms, 16 k-points, bands at 2 k-points): 4.5 min on 32 vCPUs (Intel Xeon).", "Together these used 2.6 vCPU-hours."]}}